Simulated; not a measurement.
{"formula": "Cs2Hg2NiBr8", "space_group": "C2/m", "property": "relaxed structure and formation energy", "method": {"name": "r²SCAN+U+rVV10 (U = 2.4 eV on Ni)", "program": "dft", "known_error": "On oxides and halides with a U in our tests, it missed measured formation enthalpies by 0.03 eV per atom and volumes by 2% on average. Its competing phases and elements may have used any of our builds. Put on one zero, their energies agreed within 0.13 meV per atom in nine of ten, but about one magnetic run in fifty ended in another state."}, "notes": ["The values with spin–orbit coupling rest on a further run, with no atom moved and the spins started along c. All the others leave it out.", "The hull is built from a list of measured and predicted phases of these elements, in the same method. Most of those were relaxed by a learned potential and then loosely by DFT, which in a few left the potential's cell as it was.", "The energies of the metals with a U, and of O₂, F₂ and Cl₂, each have a shift that is fitted to measured formation enthalpies.", "A label such as Br1 counts that element's sites, in the structure's order.", "The formation energy is relative to bcc Cs, solid Hg, Ni's fitted energy and solid Br₂.", "Our list of phases has no other structure of this formula, so none was compared.", "Its gap is called direct or indirect in the zone of the magnetic cell, which is twice as large as the crystal's primitive cell and folds its bands.", "In our tests on five chlorides and bromides, the gap in r²SCAN with a U was up to 1.5 eV too narrow.", "r²SCAN+U+rVV10 can choose the wrong magnetic order, or give one to a crystal that really has none."], "structure": {"cell": {"a": 12.358, "b": 7.45, "c": 9.814, "beta": 107.48}, "sites": [["Cs", "4i", 0.4063, 0, 0.185], ["Hg", "4i", 0.135, 0, 0.3741], ["Ni", "2a", 0, 0, 0], ["Br", "4i", 0.0764, 0, 0.7249], ["Br", "4i", 0.3367, 0, 0.5181], ["Br", "8j", 0.1381, 0.2344, 0.1266]], "relaxed_in": "r²SCAN+U+rVV10 (U = 2.4 eV on Ni)", "before_relaxation": {"source": "a calculated one, made by putting other elements into a structure from the Materials Project or the Crystallography Open Database and relaxing it with the learned potential PET-OMat", "space_group": "C2/m", "cell": {"a": 12.686, "b": 7.609, "c": 11.061, "beta": 110.58}, "sites": [["Cs", "4i", 0.3952, 0, 0.1711], ["Hg", "4i", 0.1273, 0, 0.3798], ["Ni", "2a", 0, 0, 0], ["Br", "4i", 0.0821, 0, 0.6929], ["Br", "4i", 0.3354, 0, 0.4917], ["Br", "8j", 0.1205, 0.218, 0.1243]]}}, "values": {"formation_energy_eV_per_atom": -1.022, "energy_above_hull_meV_per_atom": 49, "band_gap_eV": 2.12, "gap_is_direct": true, "least_direct_gap_eV": 2.12, "density_g_per_cm3": 5.26, "volume_Å3_per_atom": 33.15, "magnetic_order": "antiferromagnetic", "kind_of_order_is_decided_in_this_method": true, "net_moment_μB_per_formula_unit": 0.0, "formation_energy_with_spin_orbit_eV_per_atom": -1.019, "band_gap_with_spin_orbit_eV": 2.1, "dimensions_of_bonding": 3, "is_polar": false, "nearest_neighbours_Å": {"Hg–Br": 2.47, "Ni–Br": 2.5, "Cs–Br": 3.54}, "neighbours": {"Cs": "10 Br at 3.54 to 3.82 Å", "Hg": "4 Br (1 at 2.47, 1 at 2.50 and 2 at 3.00 Å, the nearest two 169° apart) [HgBr₄, with angles of 71, 87, 102 and 169°]", "Ni": "6 Br (4 at 2.50 and 2 at 3.12 Å) [NiBr₆ octahedron, uneven bonds, angles 85 to 95°]", "Br1": "1 Hg at 2.50 Å, 1 Ni at 3.12 Å (Hg–Br–Ni 77°) and 2 Cs at 3.82 Å", "Br2": "1 Hg at 2.47 Å and 2 Cs at 3.61 and 3.62 Å", "Br3": "1 Ni at 2.50 Å, 1 Hg at 3.00 Å (Ni–Br–Hg 80°) and 3 Cs (1 at 3.54, 1 at 3.64 and 1 at 3.67 Å)"}, "shortest_distances_of_other_pairs_Å": {"Hg–Ni": 3.55}, "lowest_mixture_of_other_formulas": [{"formula": "CsHg2Br5", "space_group": "P2_1/m", "share_of_atoms": 0.615, "formation_energy_eV_per_atom": -0.947, "structure_is_from": "the Materials Project"}, {"formula": "CsNiBr3", "space_group": "P6_3/mmc", "share_of_atoms": 0.385, "formation_energy_eV_per_atom": -1.27, "structure_is_from": "the Materials Project"}], "energy_above_that_mixture_meV_per_atom": 49}, "notes_on_the_results": {"notes": ["A learned potential took the first steps in at least one of the crystal's relaxations, and DFT finished the one that gave this structure. No distortion of lower symmetry was looked for, except any that an order of spins or orbitals brings, so the crystal may be unstable against one.", "Through its 4 Br, Hg shares a face with 1 Ni. Through its 6 Br, Ni shares faces with 2 Hg. That count leaves out Cs.", "Occupations of the d shells' natural orbitals, out of 1 for each spin, with U = 2.4 eV on Ni: Ni, majority 1.00 × 5 and minority 1.00 × 3, 0.28, 0.08."]}, "run_times": {"relaxation_and_ground_state": ["r²SCAN+U+rVV10 single point, 5 runs (13 atoms): from 12 s (24 k-points, light settings) to 78 s (18 k-points, spin-polarised) on 4 vCPUs (Intel Xeon), summing to 3.6 min.", "r²SCAN+U+rVV10 single point, 30 runs: from 6 s (26 atoms, 18 k-points, light settings) to 1.7 min (26 atoms, 60 k-points, spin-polarised) on 16 vCPUs, summing to 18 min.", "r²SCAN+U+rVV10 relaxation, 10 runs: from 9 s (13 atoms, 24 k-points, 2 steps) to 3.2 min (26 atoms, 12 k-points, spin-polarised, 12 steps) on 16 vCPUs, summing to 9.2 min.", "r²SCAN+U+rVV10 search for the lowest filling of the orbitals (26 atoms, 4 k-points, spin-polarised, light settings): 38 s on 16 vCPUs (Intel Xeon).", "r²SCAN+U+rVV10 single point, 25 runs (spin-polarised): from 14 s to 4.8 min (both of those: 13 atoms, 72 k-points, light settings) on 16 vCPUs (Intel Xeon), summing to 32 min.", "r²SCAN+U+rVV10 single point (26 atoms, 18 k-points, light settings): 31 s on 4 vCPUs (Intel Xeon).", "r²SCAN+U+rVV10 relaxation, 7 runs (spin-polarised): from 17 s (26 atoms, 15 k-points, 2 steps) to 5.0 min (26 atoms, 9 k-points, 10 steps) on 16 vCPUs (Intel Xeon), summing to 9.0 min.", "r²SCAN+U+rVV10 single point with band energies, 2 runs (26 atoms, 60 k-points, spin-polarised): 68 s (bands at 15 k-points) and 92 s (bands at 68 k-points) on 16 vCPUs (Intel Xeon).", "r²SCAN+U+rVV10 single point with band energies (26 atoms, 12 k-points, bands at 11 k-points, spin-polarised): 4.7 min on 4 vCPUs (Intel Xeon).", "r²SCAN+U+rVV10+SOC single point with band energies (26 atoms, 12 k-points, bands at 11 k-points): 11 min on 16 vCPUs (Intel Xeon).", "Together these used 23 vCPU-hours."]}}